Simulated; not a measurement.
{"formula": "C20H16O2", "space_group": "P-1", "property": "refractive index and optical absorption", "method": {"name": "r²SCAN+rVV10 by independent particles, moved to HSE06's gap, without excitons, local fields, phonons or spin–orbit coupling", "program": "dft", "known_error": "In our tests on three crystals of molecules or rare-gas atoms the refractive index was 6 to 9% too high, partly because their relaxed cells are denser than the measured ones."}, "notes": ["Local fields, which are strong in a molecule or a molecular ion, would lower the index most along its bonds, and can halve the birefringence, though they hardly changed a carbonate's.", "The onsets rest on HSE06's gap, which is too narrow in such crystals, and leave out excitons, which lower a real edge and so take back much of that error, or reverse it. In our two tests, that gap lay 0.3 and 0.4 eV above the measured edge of absorption.", "Coordinates of k are in the reciprocal axes of the conventional cell.", "The remaining notes are on the crystal's structure and ground state.", "In a crystal of molecules, the gap in r²SCAN+rVV10 was typically 35 to 45% narrower than by G₀W₀ in our tests."], "structure": {"cell": {"a": 5.479, "b": 9.168, "c": 14.101, "alpha": 91.66, "beta": 97.54, "gamma": 105.3}, "sites": [["C", "2i", 0.0174, 0.096, 0.34], ["C", "2i", 0.0245, 0.8916, 0.2145], ["C", "2i", 0.0773, 0.9475, 0.32], ["C", "2i", 0.0815, 0.2135, 0.979], ["C", "2i", 0.0773, 0.3171, 0.6108], ["C", "2i", 0.1111, 0.2363, 0.3106], ["C", "2i", 0.0993, 0.1606, 0.6231], ["C", "2i", 0.1199, 0.7563, 0.0807], ["C", "2i", 0.1727, 0.8084, 0.1768], ["C", "2i", 0.1772, 0.0789, 0.8458], ["C", "2i", 0.1908, 0.9314, 0.5999], ["C", "2i", 0.2292, 0.1299, 0.9419], ["C", "2i", 0.2545, 0.0939, 0.5819], ["C", "2i", 0.2722, 0.4218, 0.5618], ["C", "2i", 0.305, 0.294, 0.2506], ["C", "2i", 0.341, 0.4448, 0.2251], ["C", "2i", 0.3274, 0.5775, 0.866], ["C", "2i", 0.3605, 0.7266, 0.8416], ["C", "2i", 0.4596, 0.2098, 0.2165], ["C", "2i", 0.5235, 0.5084, 0.1679], ["H", "2i", 0.0201, 0.3203, 0.3349], ["H", "2i", 0.1237, 0.2541, 0.0539], ["H", "2i", 0.2369, 0.6915, 0.0525], ["H", "2i", 0.2248, 0.5112, 0.2521], ["H", "2i", 0.2755, 0.952, 0.3482], ["H", "2i", 0.1843, 0.5272, 0.9104], ["H", "2i", 0.2272, 0.3896, 0.4848], ["H", "2i", 0.2641, 0.5385, 0.573], ["H", "2i", 0.2953, 0.0157, 0.817], ["H", "2i", 0.2427, 0.7929, 0.8674], ["H", "2i", 0.3284, 0.7837, 0.2235], ["H", "2i", 0.3851, 0.1045, 0.988], ["H", "2i", 0.3985, 0.145, 0.5379], ["H", "2i", 0.4398, 0.0949, 0.2364], ["H", "2i", 0.4644, 0.4112, 0.585], ["H", "2i", 0.4469, 0.3748, 0.8501], ["O", "2i", 0.1036, 0.6467, 0.363], ["O", "2i", 0.2902, 0.8375, 0.5696]], "relaxed_in": "r²SCAN+rVV10", "starting_structure": "a measured one from the Crystallography Open Database"}, "values": {"refractive_index_at_long_wavelengths": 1.9, "electronic_permittivity": 3.6, "refractive_index_at_589_nm": 2.01, "refractive_index_at_589_nm_by_polarisation": {"at 48° from c": 1.71, "at 10° from b": 2.05, "at 42° from c": 2.23}, "birefringence_at_long_wavelengths": 0.384, "birefringence_at_589_nm": 0.519, "abbe_number": 8.0, "onset_of_direct_absorption_at_1_per_μm_eV": 2.95, "onset_above_band_gap_eV": 0.03, "onset_of_direct_absorption_at_10_per_μm_eV": 3.12, "direct_absorption_at_589_nm_per_μm": 0, "efficiency_of_an_ideal_solar_cell_0.5_μm_thick_by_direct_absorption_percent": 5.2}, "ground_state": {"method": "r²SCAN+rVV10", "program": "dft", "energy_above_hull_meV_per_atom": 198, "magnetic_order": "none"}, "notes_on_the_results": {"notes": ["Every transition is moved up by 0.80 eV, which makes the least direct gap 2.93 eV, as in HSE06. That is also its band gap.", "The transition across r²SCAN+rVV10's least direct gap, at the zone-boundary point k = (0.5, −0.5, 0), is forbidden or nearly so: its Kane energy 2|p|²/m is under 0.01 eV. The first transition at that point whose mean Kane energy is 1 eV or more lies 1.54 eV higher.", "Some polarisation reaches 1 per μm at 2.94 eV, and at 3.17 eV all of them do, a spread of 0.24 eV. The first polarisation lies at 54° from c and the last at 40° from a, 88° apart.", "Up to 10 eV, the mean ε₂, smoothed by 0.1 eV, has peaks of 3.4 at 3.2 eV, 3.9 at 4.5 eV and 5.0 at 6.1 eV.", "Sunlight (AM1.5G) offers 2.3 mA/cm² above the band gap of 2.93 eV, of which a film 500 nm thick on a mirror, with no reflection at its front, absorbs 2.1. With only the radiative loss of a perfect absorber with that gap, a film's efficiency would be 5.2%.", "The remaining notes are on the crystal's structure and ground state.", "Its volume ends 9% smaller than in the measured structure from which it began. The calculation leaves out thermal and zero-point expansion."]}, "run_times": {"this_property": ["HSE06 single point with band energies (76 atoms, 18 k-points, bands at 6 k-points): 28 s on 32 vCPUs (AMD EPYC).", "r²SCAN+rVV10 single point with independent-particle optics (76 atoms, 30 k-points, 280 bands, k·p interpolation between the k-points): 83 s on 16 vCPUs (Intel Xeon).", "r²SCAN+rVV10 single point with independent-particle optics (76 atoms, 30 k-points, 1 k-point for the optics, 96 empty bands): 84 s on 16 vCPUs (Intel Xeon).", "Together these used 59 vCPU-minutes."]}}